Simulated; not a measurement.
{"formula": "InSb3S6", "space_group": "P2_1/m", "property": "orbital make-up of the electronic states", "method": {"name": "r²SCAN+rVV10, with Löwdin's projections of the states", "program": "our DFT code", "known_error": "In our tests on 61 crystals, our DFT code and VASP agreed within 0.05 eV on a centre and 1 point on a share nine times in ten, but another choice of orbitals often changes a share by 10 to 60% of itself, and typically moves a centre by 0.1 eV, or by 0.3 for an early metal's d and 0.7 for a metal's p."}, "notes": ["Our DFT code projects the states on free atoms' orbitals, made orthogonal by Löwdin's method, and our own script averages over energy, so counts and shares are approximate.", "A shell's centre is the mean energy of the middle 80% of its filled states, over all its element's atoms, and its marks are the means around their 10% and 90% points. Its count includes its share of the bonds, so a formally empty shell has one too.", "Energies are from the valence-band top, and states are counted down to −17 eV. A shell may have gaps between its marks, so its centre is a mean and needn't be a level. Weight in a distant band can pull a mark far out, and the centre too.", "The shares of the highest filled and the lowest empty state are means over any states that are degenerate with them. Those within 0.3 eV can differ, since a flatter band nearby can outweigh that state.", "The rest of the states lies in shells that aren't named, such as most elements' outer s, or in no orbital, as between the atoms.", "These states are calculated without spin–orbit coupling, which would split In 5p and Sb 5p.", "The remaining notes are on the crystal's structure and ground state.", "The gap in r²SCAN+rVV10 is typically 20 to 30% too narrow, by our tests."], "structure": {"cell": {"a": 12.281, "b": 3.746, "c": 12.401, "beta": 104.09}, "sites": [["In", "2e", 0.055, 0.25, 0.2737], ["Sb", "2e", 0.2428, 0.25, 0.5917], ["Sb", "2e", 0.5589, 0.25, 0.1437], ["Sb", "2e", 0.8386, 0.25, 0.9449], ["S", "2e", 0.0228, 0.25, 0.8869], ["S", "2e", 0.2344, 0.25, 0.1989], ["S", "2e", 0.2786, 0.25, 0.8033], ["S", "2e", 0.5981, 0.25, 0.9575], ["S", "2e", 0.6254, 0.25, 0.4225], ["S", "2e", 0.9477, 0.25, 0.5994]], "relaxed_in": "r²SCAN+rVV10", "starting_structure": "a calculated one from the Alexandria database"}, "values": {"filled_shells": {"In 5s": {"electrons_per_atom": 1.0, "centre_eV": -6.24, "lower_mark_eV": -12.9, "upper_mark_eV": -3.4}, "In 5p": {"electrons_per_atom": 1.5, "centre_eV": null, "lower_mark_eV": null, "upper_mark_eV": -1.6}, "Sb 5s": {"electrons_per_atom": 1.9, "centre_eV": -8.21, "lower_mark_eV": -13.5, "upper_mark_eV": -1.2}, "Sb 5p": {"electrons_per_atom": 2.4, "centre_eV": null, "lower_mark_eV": null, "upper_mark_eV": -1.7}, "S 3p": {"electrons_per_atom": 4.6, "centre_eV": -2.68, "lower_mark_eV": -5.9, "upper_mark_eV": -0.8}}, "shares_within_0.3_eV_of_the_valence_band_top_percent": {"S 3p": 73, "Sb 5s": 15, "Sb 5p": 8, "In 5p": 1, "the rest": 3}, "shares_within_0.3_eV_of_the_conduction_band_bottom_percent": {"Sb 5p": 55, "S 3p": 20, "Sb 5s": 4, "In 5s": 1, "In 5p": 1, "the rest": 18}, "shares_of_the_highest_filled_state_percent": {"S 3p": 72, "Sb 5s": 15, "Sb 5p": 10, "the rest": 2}, "shares_of_the_lowest_empty_state_percent": {"Sb 5p": 62, "S 3p": 15, "Sb 5s": 3, "In 5p": 1, "the rest": 19}}, "ground_state": {"method": "r²SCAN+rVV10", "program": "our DFT code", "energy_above_hull_meV_per_atom": 104, "magnetic_order": "none"}, "notes_on_the_results": {"notes": ["Part of In 5p lies far down, among the s bands, which pull its lower mark down to −13.6 eV, and can pull its centre too, which comes out at −6.25 eV, so neither is given as a value.", "Part of Sb 5p lies far down, among the s bands, which pull its lower mark down to −12.3 eV, and can pull its centre too, which comes out at −4.50 eV, so neither is given as a value."]}, "run_times": {"this_property": ["Our DFT code, r²SCAN+rVV10 single point with density of states (20 atoms, 63 k-points, 375-point k-mesh for the density of states): 52 s on 16 vCPUs (AMD EPYC)."]}}